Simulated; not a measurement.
{"material": "amorphous Zr₆₃Si₂₂Hf₁₅ oxynitride with 11% N", "family": "amorphous high-κ oxides", "design": {"base": "Zr", "second": "Si", "second_percent": 22, "third": "Hf", "third_percent": 15, "fourth": null, "fourth_percent": 0, "nitrogen": 11}, "nominal_atomic_percent": {"Hf": 5.18, "N": 7.2, "O": 58.27, "Si": 7.6, "Zr": 21.76}, "method": "One cell of this glass, which learned potentials quenched from the melt and DFT then relaxed. One cell's values scatter about the glass's. Springs kept the hot anions from pairing. So fast a quench leaves more disorder than a real glass has, and the composition may really crystallise or unmix. VASP then calculated the cells in r²SCAN+rVV10 at one k-point, without spin. A cell counts as relaxed if no force is over 0.15 eV/Å. A learned potential proposes how the ions follow a strain or a field, and directions in which it slides are pinned. That can leave one cell's modulus a fifth too high. The moduli are Voigt's averages, an upper bound. Neighbours are counted within 1.32 times the cation's usual distance to its three nearest anions, and their means are over the cations. The mean bond length averages each kind of bond's median. The formation energy is from the elements' crystals and molecules, whose runs had their own cutoff and k-meshes, with no correction. The electrons' responses are plain r²SCAN's. The spectrum is of independent electrons on a finer mesh, with the empty bands raised by HSE06's shift. Tauc's line is fitted where α is 30,000 to 200,000 per cm, and no gap is given where it ends well below the cells' lowest transitions. The index is at 633 nm, from ε∞ in a finite field, with that spectrum's dispersion.", "check_against_measurements": {"summary": "Against measurements on dense films and bulk glasses of oxides and oxynitrides, this method's mean error, and its root-mean-square error in a change, were: density 1% low and 5% (45 cases); Young's modulus 18% low and 21% (29 cases); index 1% high and 3% (34 cases); dielectric constant κ 3% low and 37% (76 cases); Tauc gap 13% low and 23% (31 cases, and 1 with no value). Over amorphous materials of all sorts, they were 1% high and 2% for 50 bond lengths, and 1% high and 13% for 53 coordination numbers. No formation energy or thermal conductivity was compared.", "properties": {"density": {"bar": "met", "least_change_taken_as_resolved": "12%"}, "Young's modulus": {"bar": "missed, with an error in a change of 21% (23% among films), against a bar of 11% and 64% for predicting no change", "least_change_taken_as_resolved": "26%"}, "refractive index": {"bar": "missed, with an error in a change of 4.1% among films, against a bar of 3.5% and 19% for predicting no change", "least_change_taken_as_resolved": "7%"}, "dielectric constant κ": {"bar": "missed, with an error in a change of 37% (45% among films), against a bar of 15% and 90% for predicting no change", "least_change_taken_as_resolved": "57%"}, "Tauc gap": {"bar": "missed, with an error in a change of 23%, against a bar of 9% and 39% for predicting no change", "least_change_taken_as_resolved": "26%"}, "mean bond length": {"bar": "missed, with an error in a change of 2.7% among films, against a bar of 2% and 22% for predicting no change", "least_change_taken_as_resolved": "4%"}, "mean coordination number": {"bar": "missed, with an error in a change of 13% (15% among films), against a bar of 10% and 69% for predicting no change", "least_change_taken_as_resolved": "17%"}}}, "known_limit": "In the comparison with measurements, five of nine films with much La or Zr had a calculated κ of 1.6 to 1.8 times the measured one, though two of LaLuO₃ had a third too little. So a rise in κ that comes from adding either may not be real.", "atoms_in_the_cell": {"Hf": 6, "N": 8, "O": 60, "Si": 8, "Zr": 22}, "density_g_per_cm3": 5.665, "youngs_modulus_gpa": 123.228, "mean_coordination": 5.889, "mean_bond_length_angstrom": 2.068, "formation_energy_ev_per_atom": -3.239, "static_dielectric_constant": 20.949, "refractive_index": 2.142, "tauc_gap_ev": 3.989, "bulk_modulus_gpa": 119.954, "shear_modulus_gpa": 46.369, "electronic_dielectric_constant": 4.413, "hse06_gap_between_levels_at_gamma_ev": 3.826, "failures": [], "structure_from_the_learned_potential": {"cubic_cell_side_angstrom": 10.86, "positions_angstrom": {"Hf": [[2.521, 4.231, 1.205], [6.08, 0.901, 10.721], [0.704, 2.616, 4.507], [1.647, 10.307, 4.186], [10.1, 7.888, 5.318], [10.729, 0.518, 7.003]], "N": [[7.41, 2.707, 5.704], [6.299, 3.203, 3.272], [0.025, 7.579, 3.301], [5.304, 6.892, 8.829], [7.052, 2.592, 0.286], [3.067, 2.924, 4.727], [8.066, 1.281, 3.088], [1.527, 4.352, 3.157]], "O": [[5.673, 9.036, 10.266], [9.594, 3.497, 3.833], [4.541, 6.92, 0.806], [0.305, 4.589, 5.394], [0.965, 3.514, 0.305], [9.04, 4.443, 9.971], [9.599, 1.962, 0.657], [9.142, 7.389, 1.305], [2.523, 8.237, 3.764], [0.532, 9.541, 8.44], [8.413, 8.245, 3.868], [5.846, 0.846, 4.414], [3.294, 0.329, 3.415], [10.859, 9.778, 5.419], [9.021, 5.987, 4.791], [0.524, 1.12, 3.1], [7.534, 10.588, 0.508], [3.249, 2.534, 8.888], [8.378, 8.201, 6.469], [9.282, 9.824, 2.289], [2.888, 6.223, 7.374], [4.017, 0.269, 10.352], [6.943, 1.33, 8.857], [8.257, 3.524, 7.85], [3.124, 9.699, 5.687], [1.431, 0.669, 10.833], [10.183, 2.175, 6.002], [10.113, 9.596, 10.789], [6.969, 5.816, 6.604], [3.912, 4.531, 10.737], [6.168, 4.486, 8.764], [1.793, 0.789, 7.936], [3.265, 2.306, 1.619], [7.508, 6.642, 10.213], [3.286, 5.771, 4.902], [1.339, 9.887, 2.075], [0.9, 7.228, 6.159], [8.405, 8.809, 8.974], [3.913, 9.252, 8.208], [1.446, 6.135, 1.099], [6.046, 5.986, 3.881], [4.981, 7.6, 6.064], [9.719, 5.574, 7.361], [1.734, 8.724, 10.503], [1.498, 3.369, 7.207], [1.529, 1.011, 5.553], [6.338, 9.396, 7.63], [5.357, 0.563, 1.822], [10.538, 7.193, 9.726], [8.782, 10.719, 7.132], [3.788, 9.167, 1.433], [6.499, 8.557, 1.7], [4.137, 4.514, 2.81], [4.63, 3.696, 6.826], [4.895, 1.033, 6.863], [10.369, 1.697, 8.762], [9.661, 4.744, 1.646], [0.852, 4.783, 9.156], [6.57, 5.037, 1.495], [6.242, 9.26, 4.528]], "Si": [[8.042, 9.383, 7.551], [2.942, 4.477, 4.068], [9.481, 8.232, 2.628], [7.074, 2.024, 4.254], [0.211, 8.71, 9.805], [5.816, 4.767, 2.88], [5.11, 8.401, 0.886], [5.278, 8.525, 8.721]], "Zr": [[2.47, 10.305, 9.212], [4.918, 5.703, 7.252], [10.522, 0.347, 1.331], [10.53, 5.336, 3.349], [0.974, 5.359, 7.236], [10.623, 5.43, 10.775], [6.322, 2.671, 7.398], [2.911, 7.582, 5.714], [8.076, 8.583, 0.054], [8.009, 5.627, 8.501], [5.599, 5.489, 10.554], [6.98, 10.436, 2.788], [3.035, 0.293, 1.298], [8.612, 2.442, 9.628], [6.958, 7.256, 5.042], [5.063, 10.091, 5.937], [3.128, 2.197, 6.842], [4.394, 2.074, 3.316], [9.067, 4.035, 5.89], [8.215, 3.1, 1.853], [1.35, 2.69, 9.28], [1.992, 7.958, 1.85]]}}, "structure_relaxed_by_dft": {"cubic_cell_side_angstrom": 10.864, "positions_angstrom": {"Hf": [[2.532, 4.236, 1.204], [6.08, 0.886, 10.742], [0.712, 2.611, 4.5], [1.649, 10.312, 4.183], [10.102, 7.896, 5.322], [10.734, 0.505, 6.989]], "N": [[7.39, 2.734, 5.7], [6.304, 3.2, 3.264], [0.019, 7.576, 3.301], [5.181, 6.907, 8.883], [7.074, 2.582, 0.279], [3.068, 2.912, 4.719], [8.08, 1.275, 3.095], [1.534, 4.36, 3.158]], "O": [[5.666, 9.052, 10.284], [9.586, 3.502, 3.831], [4.557, 6.923, 0.853], [0.308, 4.582, 5.384], [0.974, 3.518, 0.306], [9.06, 4.434, 9.98], [9.603, 1.969, 0.66], [9.15, 7.383, 1.286], [2.528, 8.232, 3.75], [0.516, 9.551, 8.42], [8.403, 8.232, 3.86], [5.851, 0.85, 4.416], [3.289, 0.334, 3.411], [10.864, 9.782, 5.412], [9.026, 5.992, 4.815], [0.525, 1.115, 3.095], [7.561, 10.599, 0.478], [3.23, 2.497, 8.918], [8.391, 8.218, 6.468], [9.268, 9.813, 2.285], [2.877, 6.231, 7.362], [4.015, 0.262, 10.362], [6.927, 1.334, 8.863], [8.251, 3.516, 7.854], [3.111, 9.696, 5.681], [1.422, 0.676, 10.827], [10.187, 2.174, 5.992], [10.135, 9.59, 10.799], [6.967, 5.861, 6.65], [3.93, 4.521, 10.742], [6.174, 4.515, 8.765], [1.773, 0.789, 7.924], [3.261, 2.309, 1.623], [7.5, 6.676, 10.171], [3.307, 5.762, 4.906], [1.337, 9.891, 2.069], [0.895, 7.219, 6.136], [8.457, 8.845, 8.977], [3.937, 9.322, 8.176], [1.465, 6.136, 1.084], [6.055, 5.978, 3.895], [4.973, 7.607, 6.08], [9.741, 5.562, 7.357], [1.741, 8.729, 10.475], [1.486, 3.354, 7.205], [1.527, 1.008, 5.547], [6.351, 9.377, 7.659], [5.36, 0.562, 1.826], [10.538, 7.188, 9.711], [8.774, 10.737, 7.113], [3.789, 9.182, 1.444], [6.509, 8.584, 1.712], [4.144, 4.514, 2.803], [4.609, 3.704, 6.858], [4.894, 1.037, 6.866], [10.362, 1.674, 8.76], [9.684, 4.744, 1.653], [0.86, 4.781, 9.152], [6.584, 5.038, 1.491], [6.259, 9.276, 4.571]], "Si": [[8.052, 9.394, 7.556], [2.951, 4.471, 4.068], [9.478, 8.216, 2.622], [7.081, 2.021, 4.253], [0.21, 8.71, 9.785], [5.825, 4.768, 2.88], [5.115, 8.414, 0.908], [5.255, 8.54, 8.742]], "Zr": [[2.467, 10.335, 9.216], [4.909, 5.722, 7.281], [10.516, 0.343, 1.327], [10.534, 5.341, 3.37], [0.982, 5.355, 7.231], [10.648, 5.425, 10.784], [6.309, 2.685, 7.41], [2.902, 7.58, 5.698], [8.092, 8.594, 0.043], [8.06, 5.611, 8.51], [5.599, 5.506, 10.551], [7.013, 10.419, 2.836], [3.029, 0.302, 1.297], [8.607, 2.422, 9.627], [6.956, 7.255, 5.061], [5.046, 10.087, 5.982], [3.117, 2.199, 6.846], [4.407, 2.067, 3.309], [9.073, 4.009, 5.896], [8.233, 3.118, 1.856], [1.326, 2.675, 9.284], [2.016, 7.965, 1.837]]}}, "run_times": ["melt and quench on the learned potential PET-MAD-S 1.6 (with VASP's single points, to correct its pressure), 6 runs (96 to 104 atoms): 5,183 to 6,110 s each on 4 vCPUs (Intel Xeon).", "r²SCAN+rVV10 relaxation in VASP, 6 runs (96 to 104 atoms): 220 to 741 s each on 16 vCPUs (AMD EPYC, Intel Xeon).", "r²SCAN response to a field in VASP, 4 runs (96 to 104 atoms): 852 to 3,499 s each on 16 vCPUs (AMD EPYC, Intel Xeon).", "r²SCAN+rVV10 force constants in VASP, 4 runs (96 to 104 atoms): 635 to 858 s each on 16 vCPUs (AMD EPYC).", "r²SCAN+rVV10 elastic constants in VASP, 6 runs (96 to 104 atoms): 802 to 991 s each on 16 vCPUs (AMD EPYC, Intel Xeon).", "HSE06 levels in VASP, 4 runs (96 to 104 atoms): 225 to 279 s each on 16 vCPUs (AMD EPYC, Intel Xeon).", "r²SCAN optical spectrum in VASP, 4 runs (96 to 104 atoms): 644 to 1,209 s each on 16 vCPUs (AMD EPYC, Intel Xeon)."]}